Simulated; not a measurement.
{"formula": "C11H13N5O4", "space_group": "P2_1", "property": "refractive index and optical absorption", "method": {"name": "r²SCAN+rVV10 by independent particles, moved to HSE06's gap, without excitons, local fields, phonons or spin–orbit coupling", "program": "dft", "known_error": "In our tests on three crystals of molecules or rare-gas atoms the refractive index was 6 to 9% too high, partly because their relaxed cells are denser than the measured ones."}, "notes": ["Local fields, which are strong in a molecule or a molecular ion, would lower the index most along its bonds, and can halve the birefringence, though they hardly changed a carbonate's.", "The onsets rest on HSE06's gap, which is too narrow in such crystals, and leave out excitons, which lower a real edge and so take back much of that error, or reverse it. In our two tests, that gap lay 0.3 and 0.4 eV above the measured edge of absorption.", "The remaining notes are on the crystal's structure and ground state.", "In a crystal of molecules, the gap in r²SCAN+rVV10 was typically 35 to 45% narrower than by G₀W₀ in our tests."], "values": {"refractive_index_at_long_wavelengths": 1.71, "electronic_permittivity": 2.94, "refractive_index_at_589_nm": 1.75, "refractive_index_at_589_nm_by_polarisation": {"along b": 1.67, "at 21° from a": 1.68, "at 24° from c": 1.89}, "birefringence_at_long_wavelengths": 0.192, "birefringence_at_589_nm": 0.222, "abbe_number": 28, "onset_of_direct_absorption_at_1_per_μm_eV": 4.67, "onset_above_band_gap_eV": 0.12, "onset_of_direct_absorption_at_10_per_μm_eV": 4.72, "direct_absorption_at_589_nm_per_μm": 0, "efficiency_of_an_ideal_solar_cell_0.5_μm_thick_by_direct_absorption_percent": 0.0}, "structure": {"cell": {"a": 5.221, "b": 9.873, "c": 11.248, "beta": 93.48}, "sites": [["C", "2a", 0.0095, 0, 0.3702], ["C", "2a", 0.0273, 0.1468, 0.4059], ["C", "2a", 0.0459, 0.9911, 0.0201], ["C", "2a", 0.0783, 0.372, 0.7999], ["C", "2a", 0.1825, 0.8243, 0.2548], ["C", "2a", 0.1877, 0.2419, 0.7479], ["C", "2a", 0.2297, 0.4269, 0.1138], ["C", "2a", 0.2669, 0.9338, 0.3443], ["C", "2a", 0.2864, 0.3557, 0.0116], ["C", "2a", 0.3839, 0.4009, 0.2185], ["C", "2a", 0.3968, 0.7455, 0.8929], ["H", "2a", 0.0862, 0.441, 0.5624], ["H", "2a", 0.1259, 0.2034, 0.3382], ["H", "2a", 0.14, 0.1559, 0.4907], ["H", "2a", 0.2048, 0.0405, 0.0687], ["H", "2a", 0.2412, 0.1631, 0.8123], ["H", "2a", 0.2249, 0.5441, 0.3205], ["H", "2a", 0.2907, 0.7352, 0.6596], ["H", "2a", 0.243, 0.6716, 0.8912], ["H", "2a", 0.3219, 0.7896, 0.1931], ["H", "2a", 0.3078, 0.8106, 0.4819], ["H", "2a", 0.3322, 0.2597, 0.6837], ["H", "2a", 0.389, 1.0074, 0.3015], ["H", "2a", 0.4603, 0.445, 0.3962], ["O", "2a", 0.0608, 0.7123, 0.3133], ["O", "2a", 0.1403, 0.4936, 0.7413], ["O", "2a", 0.2202, 0.7012, 0.5806], ["O", "2a", 0.407, 0.884, 0.4452], ["N", "2a", 0.0225, 0.5113, 0.092], ["N", "2a", 0.1054, 0.3981, 0.9253], ["N", "2a", 0.351, 0.4654, 0.3205], ["N", "2a", 0.4332, 0.8044, 0.788], ["N", "2a", 0.4756, 0.2654, 1.0025]], "relaxed_in": "r²SCAN+rVV10", "starting_structure": "a measured one from the Crystallography Open Database"}, "ground_state": {"method": "r²SCAN+rVV10", "program": "dft", "energy_above_hull_meV_per_atom": 263, "magnetic_order": "none"}, "notes_on_the_results": {"notes": ["Every transition is moved up by 0.82 eV, which makes the least direct gap 4.66 eV, as in HSE06. The band gap in HSE06 is 4.55 eV, and without phonons nothing is absorbed between the two.", "The transition across r²SCAN+rVV10's least direct gap, at Γ, is weak: its Kane energy 2|p|²/m is 0.10 eV, as a mean over polarisations. The first transition at that point whose mean Kane energy is 1 eV or more lies 0.16 eV higher. But absorption is strong just above that gap, so the transition across the least direct gap doesn't describe the edge.", "The polarisations' onsets lie close together: their spread, from where one reaches 1 per μm to where all do, is 0.05 eV.", "Up to 12 eV, the mean ε₂, smoothed by 0.1 eV, has 5 peaks, of which the lowest in energy and the most prominent are 4.3 at 4.8 eV, 2.6 at 5.4 eV, 2.2 at 6.6 eV and 1.3 at 7.9 eV.", "The remaining notes are on the crystal's structure and ground state.", "Its volume ends 5% smaller than in the measured structure from which it began. The calculation leaves out thermal and zero-point expansion."]}, "run_times": {"this_property": ["HSE06 single point with band energies (66 atoms, 12 k-points, bands at 6 k-points): 54 s on 16 vCPUs (Intel Xeon).", "r²SCAN+rVV10 single point with independent-particle optics (66 atoms, 45 k-points, 254 bands, k·p interpolation between the k-points): 93 s on 16 vCPUs (Intel Xeon).", "r²SCAN+rVV10 single point with independent-particle optics (66 atoms, 45 k-points, 1 k-point for the optics, 96 empty bands): 64 s on 16 vCPUs (Intel Xeon).", "Together these used 56 vCPU-minutes."]}}